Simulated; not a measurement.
{"formula": "Li15(NH)7(NH2)", "space_group": "Pc", "property": "band gap", "method": {"name": "HSE06, without phonons or spin–orbit coupling, but for the values that name the coupling", "program": "dft", "known_error": "In our tests on 150 semiconductors to which it gave 1 to 4 eV, HSE06 missed the measured gap by 0.3 eV on average, and was up to about 1 eV too narrow in ionic ones."}, "structure": {"cell": {"a": 7.054, "b": 10.162, "c": 7.055, "beta": 91.18}, "sites": [["Li", "2a", 0, 0.0951, 0], ["Li", "2a", 0.0524, 0.3658, 0.5038], ["Li", "2a", 0.0582, 0.1319, 0.5117], ["Li", "2a", 0.0974, 0.4043, 0.0101], ["Li", "2a", 0.3016, 0.1121, 0.7385], ["Li", "2a", 0.3041, 0.3899, 0.7199], ["Li", "2a", 0.3124, 0.3915, 0.2942], ["Li", "2a", 0.5464, 0.3901, 0.0206], ["Li", "2a", 0.5594, 0.1279, 0.496], ["Li", "2a", 0.561, 0.2535, 0.777], ["Li", "2a", 0.5685, 0.3796, 0.5019], ["Li", "2a", 0.5971, 0.0961, 0.0076], ["Li", "2a", 0.8064, 0.1162, 0.2715], ["Li", "2a", 0.8182, 0.115, 0.7308], ["Li", "2a", 0.8489, 0.3576, 0.7597], ["N", "2a", 0.0474, 0.0039, 0.7513], ["N", "2a", 0.0749, 0.494, 0.756], ["N", "2a", 0.3159, 0.2563, 0.5203], ["N", "2a", 0.3178, 0.2614, 0.9742], ["N", "2a", 0.5432, 0.4861, 0.7588], ["N", "2a", 0.57, 0.0141, 0.7499], ["N", "2a", 0.79, 0.233, 0.9763], ["N", "2a", 0.8055, 0.2437, 0.5185], ["H", "2a", 0.1535, 0.0654, 0.2515], ["H", "2a", 0.1881, 0.2377, 0.915], ["H", "2a", 0.3113, 0.2, 0.399], ["H", "2a", 0.3244, 0.1999, 0.0884], ["H", "2a", 0.4535, 0.0469, 0.2451], ["H", "2a", 0.6775, 0.4749, 0.261], ["H", "2a", 0.7926, 0.2948, 0.3928], ["H", "2a", 0.8258, 0.2956, 0.0856], ["H", "2a", 0.9527, 0.451, 0.2483]], "relaxed_in": "r²SCAN", "starting_structure": "a calculated one from the Materials Project"}, "values": {"band_gap_eV": 3.91, "gap_type": "direct", "valence_top_at": "Γ", "conduction_bottom_at": "Γ", "least_direct_gap_eV": 3.91, "band_gap_with_spin_orbit_eV": 3.91}, "ground_state": {"method": "r²SCAN", "program": "dft", "energy_above_hull_meV_per_atom": 5, "band_gap_eV": 3.1, "magnetic_order": "none"}, "notes_on_the_results": {"notes": ["Spin–orbit coupling doesn't change the gap in r²SCAN on this structure, and so is taken not to change HSE06's."]}, "run_times": {"this_property": ["HSE06 single point with band energies (64 atoms, 12 k-points, bands at 7 k-points): 52 s on 16 vCPUs (Intel Xeon).", "r²SCAN+SOC single point with band energies (64 atoms, 24 k-points, with a search for the band edges over many further k-points): 3.4 min on 16 vCPUs (Intel Xeon).", "Together these used 69 vCPU-minutes.", "Of these, the runs added for a study of the band edges with spin–orbit coupling (methods run: r²SCAN+SOC) used 55 vCPU-minutes.", "A calculation may also rest on runs that weren't added for it."]}}